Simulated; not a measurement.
{"formula": "C13H10N2O3", "space_group": "P-1", "property": "orbital make-up of the electronic states", "method": {"name": "r²SCAN+rVV10, with Löwdin's projections of the states", "program": "our DFT code", "known_error": "In our tests on 61 crystals, our DFT code and VASP agreed within 0.05 eV on a centre and 1 point on a share nine times in ten, but another choice of orbitals often changes a share by 10 to 60% of itself, and typically moves a centre by 0.1 eV, or by 0.3 for an early metal's d and 0.7 for a metal's p."}, "notes": ["Our DFT code projects the states on free atoms' orbitals, made orthogonal by Löwdin's method, and our own script averages over energy, so counts and shares are approximate.", "A shell's centre is the mean energy of the middle 80% of its filled states, over all its element's atoms, and its marks are the means around their 10% and 90% points. Its count includes its share of the bonds, so a formally empty shell has one too.", "Energies are from the valence-band top, and states are counted down to −12 eV. A shell may have gaps between its marks, so its centre is a mean and needn't be a level. Weight in a distant band can pull a mark far out, and the centre too.", "The shares of the highest filled and the lowest empty state are means over any states that are degenerate with them. Those within 0.3 eV can differ, since a flatter band nearby can outweigh that state.", "The rest of the states lies in shells that aren't named, such as most elements' outer s, or in no orbital, as between the atoms."], "caution": "Some of these results are doubtful; see the notes after them.", "structure": {"cell": {"a": 5.196, "b": 7.904, "c": 12.945, "alpha": 100.91, "beta": 98.59, "gamma": 92.15}, "sites": [["C", "2i", 0.0651, 0.4507, 0.1563], ["C", "2i", 0.0793, 0.3527, 0.7008], ["C", "2i", 0.1195, 0.441, 0.806], ["C", "2i", 0.1465, 0.6266, 0.3677], ["C", "2i", 0.2037, 0.9345, 0.8046], ["C", "2i", 0.1993, 0.8456, 0.701], ["C", "2i", 0.288, 0.4287, 0.2252], ["C", "2i", 0.3302, 0.5158, 0.3308], ["C", "2i", 0.4005, 0.063, 0.8475], ["C", "2i", 0.3936, 0.8838, 0.6434], ["C", "2i", 0.4089, 0.7889, 0.5336], ["C", "2i", 0.4043, 0.896, 0.2078], ["C", "2i", 0.4077, 0.9887, 0.3098], ["H", "2i", 0.0102, 0.754, 0.5011], ["H", "2i", 0.0336, 0.3818, 0.0743], ["H", "2i", 0.0472, 0.7439, 0.6673], ["H", "2i", 0.0587, 0.9049, 0.8516], ["H", "2i", 0.2227, 0.2687, 0.6706], ["H", "2i", 0.2975, 0.4281, 0.8584], ["H", "2i", 0.2566, 0.9634, 0.355], ["H", "2i", 0.2545, 0.7947, 0.1711], ["H", "2i", 0.4303, 0.343, 0.196], ["H", "2i", 0.5048, 0.4998, 0.3839], ["O", "2i", 0.2446, 0.1096, 0.0074], ["O", "2i", 0.3798, 0.2224, 0.4989], ["O", "2i", 0.4391, 0.7168, 0.0099], ["N", "2i", 0.1783, 0.719, 0.474], ["N", "2i", 0.4029, 0.1589, 0.956]], "relaxed_in": "r²SCAN+rVV10", "starting_structure": "a measured one from the Crystallography Open Database"}, "values": {"filled_shells": {"C 2p": {"electrons_per_atom": 2.7, "centre_eV": -4.7, "lower_mark_eV": -9.4, "upper_mark_eV": -1.0}, "H 1s": {"electrons_per_atom": 0.7, "centre_eV": -5.84, "lower_mark_eV": -9.8, "upper_mark_eV": -3.0}, "O 2p": {"electrons_per_atom": 4.5, "centre_eV": -3.5, "lower_mark_eV": -8.2, "upper_mark_eV": -1.1}, "N 2p": {"electrons_per_atom": 2.8, "centre_eV": -6.74, "lower_mark_eV": -10.0, "upper_mark_eV": -1.4}}, "shares_within_0.3_eV_of_the_valence_band_top_percent": {"C 2p": 71, "N 2p": 18, "O 2p": 9, "the rest": 1}, "shares_within_0.3_eV_of_the_conduction_band_bottom_percent": {"O 2p": 39, "C 2p": 34, "N 2p": 23, "the rest": 3}, "shares_of_the_highest_filled_state_percent": {"C 2p": 71, "N 2p": 19, "O 2p": 9, "the rest": 1}, "shares_of_the_lowest_empty_state_percent": {"O 2p": 37, "C 2p": 37, "N 2p": 23, "the rest": 2}}, "ground_state": {"method": "r²SCAN+rVV10", "program": "our DFT code", "energy_above_hull_meV_per_atom": 314, "magnetic_order": "none"}, "notes_on_the_results": {"notes": ["What a shell has below the lowest energy that is counted, as in the 2s bands of N, O and F, is left out, so its count can be short. That limit may run through a band here, so the marks and centres of N 2p may depend on it.", "The remaining notes are on the crystal's structure and ground state.", "Its volume ends 8% smaller and its cell's b ends 6% shorter than in the measured structure from which it began. The calculation leaves out thermal and zero-point expansion.", "In our tests on crystals of molecules, so narrow a gap in r²SCAN+rVV10 was typically 25 to 40% narrower than HSE06's, which may itself be too narrow."]}, "run_times": {"this_property": ["Our DFT code, r²SCAN+rVV10 single point with density of states (56 atoms, 60 k-points, 385-point k-mesh for the density of states): 3.2 min on 16 vCPUs (Intel Xeon)."]}}